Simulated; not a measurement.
{"formula": "La3Ni3Ge", "space_group": "C2/m", "property": "Bader charges", "method": {"name": "r²SCAN, with Bader's analysis of the density", "program": "our DFT code", "known_error": "In our tests on over 100 crystals, our DFT code's and VASP's mean charges of an element differed by 0.01 e in the median, and by about 0.3 e at most, in perchlorates, where our DFT code's match a calculation with all the electrons."}, "notes": ["Sites are numbered by element in the order of the structure's list, and are given only where an element's atoms differ by 0.05 e or more.", "A Bader charge is not an oxidation state: in a salt it's usually smaller, and in an alloy it also counts how the atoms share the space.", "Our own script averages the atoms' charges, and gives any maximum of the density on a bond between two like atoms of a non-metal or metalloid to those atoms.", "Electrons between the atoms, as in an electride, count as an atom's unless the density has a maximum there."], "values": {"mean_charges_e": {"La": 1.19, "Ni": -0.96, "Ge": -0.69}, "charges_of_unlike_sites_e": {"La1": 1.3, "La2": 1.13, "La3": 1.15, "Ni1": -0.66, "Ni2": -1.15, "Ni3": -1.07}, "mean_basin_volumes_Å3": {"La": 24.2, "Ni": 20.2, "Ge": 19.9}}, "structure": {"cell": {"a": 10.949, "b": 4.115, "c": 14.542, "beta": 110.94}, "sites": [["La", "4i", 0.0267, 0, 0.3866], ["La", "4i", 0.0989, 0, 0.9225], ["La", "4i", 0.2417, 0, 0.2296], ["Ni", "4i", 0.3552, 0, 0.4609], ["Ni", "4i", 0.3981, 0, 0.9233], ["Ni", "4i", 0.4426, 0, 0.765], ["Ge", "4i", 0.2562, 0, 0.5993]], "relaxed_in": "r²SCAN", "starting_structure": "a calculated one from the Alexandria database"}, "ground_state": {"method": "r²SCAN", "program": "our DFT code", "energy_above_hull_meV_per_atom": 99, "magnetic_order": "none"}, "run_times": {"this_property": ["Our DFT code, r²SCAN single point with Bader charges (14 atoms, 288 k-points): 31 s on 16 vCPUs (Intel Xeon)."]}}